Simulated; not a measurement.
{"formula": "Zn4Ga5Al2", "space_group": "C2/m", "property": "electric field gradients and quadrupole couplings", "method": {"name": "r²SCAN", "program": "dft", "known_error": "In our tests on 74 crystals, 83 quadrupole couplings of various elements lay typically 10% from the measured ones, and within 25% four times in five, though small ones can be far off."}, "notes": ["The gradients are for atoms at rest. Vzz is the tensor's principal value of largest size. A coupling is the size of eQVzz/h, for the isotope's tabulated quadrupole moment Q (Stone, IAEA, INDC(NDS)-0833, 2021). A site's number counts its element's sites in the structure's order."], "caution": "Some of these results are doubtful; see the notes after them.", "values": {"sites": {"Zn1": {"Vzz_1e21_V_per_m2": -3.95, "asymmetry": 0.64, "isotope": "67Zn", "quadrupole_coupling_size_MHz": 11.7, "highest_NQR_line_MHz": 3.27}, "Zn2": {"Vzz_1e21_V_per_m2": -2.76, "asymmetry": 0.67, "isotope": "67Zn", "quadrupole_coupling_size_MHz": 8.13, "highest_NQR_line_MHz": 2.27}, "Ga1": {"Vzz_1e21_V_per_m2": -5.78, "asymmetry": 0.03, "isotope": "69Ga", "quadrupole_coupling_size_MHz": 23.9, "highest_NQR_line_MHz": 12.0}, "Ga2": {"Vzz_1e21_V_per_m2": -1.64, "asymmetry": 0.09, "isotope": "69Ga", "quadrupole_coupling_size_MHz": 6.76, "highest_NQR_line_MHz": 3.39}, "Ga3": {"Vzz_1e21_V_per_m2": -4.54, "asymmetry": 0.34, "isotope": "69Ga", "quadrupole_coupling_size_MHz": 18.8, "highest_NQR_line_MHz": 9.57}, "Al": {"Vzz_1e21_V_per_m2": -1.84, "asymmetry": 0.85, "Vzz_axis": "at 35° to its shortest bond (to Zn)", "isotope": "27Al", "quadrupole_coupling_size_MHz": 6.52, "highest_NQR_line_MHz": 1.77}}}, "structure": {"cell": {"a": 22.053, "b": 2.936, "c": 6.091, "beta": 107.98}, "sites": [["Zn", "4i", 0.38, 0, 0.8598], ["Zn", "4i", 0.4626, 0, 0.2908], ["Ga", "2a", 0, 0, 0], ["Ga", "4i", 0.2567, 0, 0.699], ["Ga", "4i", 0.3317, 0, 0.1866], ["Al", "4i", 0.0878, 0, 0.4419]], "relaxed_in": "r²SCAN", "starting_structure": "a calculated one from the Alexandria database"}, "ground_state": {"method": "r²SCAN", "program": "dft", "energy_above_hull_meV_per_atom": 100, "magnetic_order": "none"}, "notes_on_the_results": {"notes": ["By Löwdin's projections, Al's p orbital along the axis of Vzz holds 0.99 electrons, and the two across it 0.76 each on average. These counts move charge from anions to cations, so they compare only between sites with like neighbours, and to about 0.03 electron. In our tests such counts followed large changes of a gradient, but not always those of about 10%.", "At Zn1, Zn2, Ga1, Ga2 and Ga3, a coarser mesh of k-points may change the gradient by up to a quarter, or by 0.04 × 10²¹ V/m² where it is small.", "Where the asymmetry is near 1, Vzz's sign and axis say little."]}, "run_times": {"this_property": ["r²SCAN single point with electric field gradients, 2 runs (11 atoms): 12 s (560 k-points) and 53 s (1,296 k-points) on 16 vCPUs (AMD EPYC).", "r²SCAN single point (11 atoms, 560 k-points): 19 s on 16 vCPUs (AMD EPYC).", "Together these used 22 vCPU-minutes."]}}